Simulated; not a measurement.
{"series": "The residual resistivity of silicides with C on sites of Si, about 3 for each 100 of all the crystal's sites", "what_changes": "the host", "about": "These values are gathered from the members' own records, and the series may have further members that aren't given here. A pair of members is compared in the methods that have both. The methods disagree on it if two put it in opposite orders, each by more than any stated margin, and it's otherwise too close to tell if one is within that margin. Signs are counted likewise. A percentage is null where the mean size is within the margin. Agreement between methods doesn't show that they're right.", "quantities": [{"quantity": "the residual resistivity, in µΩ·cm", "methods_and_checks": ["The Kubo–Greenwood formula on plane-wave DFT in VASP, with our own extrapolation from an added scattering rate η to none, in three random supercells of about 200 sites, with their atoms at rest after relaxations by a learned potential and then PBEsol. The cells' scatter leaves a value unsure by several per cent or more, in all the methods alike, so close members' order is unsure. We didn't calculate whether a crystal would hold so much disorder. We compared about 680 of our results with about 3 defects for each 100 sites, in PBEsol, with the dilute limit by another method and program, which they needn't match exactly. In hosts with ample carriers, about 530 defects with no spin gave a median of 0.99 times that limit, with four fifths between 0.78 and 1.22 times, and all between 0.3 and 2.5. Another 70 weak scatterers, whose limit is under 5 µΩ·cm, gave 0.8 to 2.3 times, and 34 that were run with spin 0.2 to 1.9. In semimetals and other hosts with few carriers, 46 gave 0.1 to 3.3 times. That leaves out the cases that we call unresolved and ten whose guests lay in another place, and no larger amount was compared. The functionals share these errors, so their spread is no bound on them. This method narrowly passed its lab check on crystals. r²SCAN (or PBEsol, for three with moments) was off by a factor of 1.32 on average, where our limit for passing is 1.35, against the measured residual resistivities of 21 crystals with 2 to 26% of vacancies or solutes. It gave 0.6 to 1.3 times the measured value, but 3.5 times for one nitride whose perfect crystal is unstable. It put in the right order all ten pairs that differ only in amount, and whose measured values differ by over 20%. None had interstitials or exchanged atoms, and none was of NiAl, TiN, Ru, Mo, Rh or Ir."], "members": [{"member": "CoSi (B20), with 3.1 for each 100 of all its sites, which is 6% of its Si sites", "note": "This method couldn't resolve the resistivity, so none is given. The perfect crystal should give zero, but on average over the functionals it gives over half as much as these cells, as the fit can take low transitions between a crystal's own bands for scattering."}, {"member": "CoSi2 (fluorite), with 2.9 for each 100 of all its sites, which is 4% of its Si sites", "note": "In the relaxation up to 7 of a cell's atoms on sites moved by over 0.6 Å, so many of its defects may have changed their form, and the name says only how they began.", "r²SCAN": 81.4, "PBEsol": 77.7, "LDA": 76.8}, {"member": "NiSi (MnP type), with 3.1 for each 100 of all its sites, which is 6% of its Si sites", "r²SCAN": 25.5, "PBEsol": 25.3, "LDA": 24.9}, {"member": "NiSi2 (fluorite), with 2.9 for each 100 of all its sites, which is 4% of its Si sites", "note": "In PBEsol and LDA the cells differ so much that the value is over 15% unsure. In r²SCAN and PBEsol a higher range of η moves the value by over 20%.", "r²SCAN": 22.2, "PBEsol": 21.4, "LDA": 20.6}, {"member": "TiSi2 (C54), with 2.9 for each 100 of all its sites, which is 4% of its Si sites", "r²SCAN": 30.3, "PBEsol": 29.4, "LDA": 29.5}, {"member": "WSi2 (C11b), with 3.2 for each 100 of all its sites, which is 5% of its Si sites", "note": "In r²SCAN, PBEsol and LDA the cells differ so much that the value is over 15% unsure. In r²SCAN, PBEsol and LDA a higher range of η moves the value by over 20%. In r²SCAN, PBEsol and LDA the cells have so few levels near the Fermi level that the extrapolation is doubtful. The perfect crystal has few or slow carriers, which so few k-points sample poorly, so with few or weak defects the value may be off severalfold. In the relaxation up to 5 of a cell's atoms on sites moved by over 0.6 Å, so many of its defects may have changed their form, and the name says only how they began.", "r²SCAN": 24.2, "PBEsol": 29.8, "LDA": 29.9}], "agreement": {"margin": 2.0, "all methods": {"on_each_member's_sign": {"agree": 5, "disagree": 0}, "on_each_pair's_order": {"agree": 7, "disagree": 0, "too_close_to_tell": 3}}, "PBEsol against r²SCAN": {"on_each_member's_sign": {"agree": 5, "disagree": 0}, "on_each_pair's_order": {"agree": 7, "disagree": 0, "too_close_to_tell": 3}, "mean_difference": 0.0, "mean_absolute_difference_as_percent_of_the_mean_size": 6.1, "mean_absolute_difference_in_changes_between_members_as_percent_of_their_mean_size": 15.5}, "LDA against r²SCAN": {"on_each_member's_sign": {"agree": 5, "disagree": 0}, "on_each_pair's_order": {"agree": 7, "disagree": 0, "too_close_to_tell": 3}, "mean_difference": -0.38, "mean_absolute_difference_as_percent_of_the_mean_size": 7.2, "mean_absolute_difference_in_changes_between_members_as_percent_of_their_mean_size": 17.3}}}]}